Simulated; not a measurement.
{"series": "A molecule breaks one of a surface atom's bonds (the proton's relay: none; the surface: Ge(100)-(2×1), with one I on each dimer atom; the site: 1; the bond: to *GeI (a dimer bond); the atom's end groups: I; the atom's bonds to the solid: 3)", "what_changes": "the etchant", "about": "These values are gathered from the members' own records, and the series may have further members that aren't given here. A pair of members is compared in the methods that have both. The methods disagree on it if two put it in opposite orders, each by more than any stated margin, and it's otherwise too close to tell if one is within that margin. Signs are counted likewise. A percentage is null where the mean size is within the margin. Agreement between methods doesn't show that they're right.", "quantities": [{"quantity": "the barrier from the lowest earlier minimum on the surface to the saddle, in eV", "methods_and_checks": [{"for": ["F₂", "HCl"], "about": "Plane-wave PAW DFT on slabs in VASP 6.6.1, with no zero-point terms. A learned potential proposed the structures, r²SCAN+rVV10 converged them, and any other method is a single point on those. Where 17 saddles from the same search were set against experiments, mostly for small molecules on silicon and metals, r²SCAN+rVV10's energy from the gas was off by 0.38 eV on average (70% of their mean size), and too low in 16. Against seven measured activation energies of eliminations from silanes, halodisilanes and germanes in the gas, r²SCAN+rVV10 with zero-point terms was off by 0.18 eV on average (8%), and missed our mark on the changes between like reactions (0.28 eV off, or about 100% of their mean size). On those molecules ωB97M-V (7%) and CCSD(T) (5%) met our marks. The highest step of one atom's removal didn't predict the measured activation energies of eight whole etches of Si and SiO₂, and missed our mark. Three of those, all by halogens or their atoms, had a stage for which no path to a stable product was found, and the other five were off by 0.8 eV on average (about 80%). These checks, and any counts of repeated searches, are from calculations in our DFT code, another code. The quickest 26 of 28 steps that were searched afresh in both codes had the same sort of outcome, though in one a search found only a part of the path. Their r²SCAN+rVV10 barriers and other energies differed by a mean 0.018 eV (under 2%), and by at most 0.05 eV but for two reaction energies (0.13 and 0.28 eV), whose searches probably found different products. The other 2 weren't compared. RPBE has no dispersion term, so can put a state that dispersion binds, as it does a large adsorbed molecule, far too high. The methods' agreement is therefore also counted without it."}, {"for": ["HI"], "about": "Plane-wave PAW DFT on slabs in VASP 6.6.1, with no zero-point terms. A learned potential proposed the structures, r²SCAN+rVV10 converged them, and any other method is a single point on those. Where 17 saddles from the same search were set against experiments, mostly for small molecules on silicon and metals, r²SCAN+rVV10's energy from the gas was off by 0.38 eV on average (70% of their mean size), and too low in 16. Against seven measured activation energies of eliminations from silanes, halodisilanes and germanes in the gas, r²SCAN+rVV10 with zero-point terms was off by 0.18 eV on average (8%), and missed our mark on the changes between like reactions (0.28 eV off, or about 100% of their mean size). On those molecules ωB97M-V (7%) and CCSD(T) (5%) met our marks. The highest step of one atom's removal didn't predict the measured activation energies of eight whole etches of Si and SiO₂, and missed our mark. Three of those, all by halogens or their atoms, had a stage for which no path to a stable product was found, and the other five were off by 0.8 eV on average (about 80%). These checks, and any counts of repeated searches, are from calculations in our DFT code, another code. The quickest 26 of 28 steps that were searched afresh in both codes had the same sort of outcome, though in one a search found only a part of the path. Their r²SCAN+rVV10 barriers and other energies differed by a mean 0.018 eV (under 2%), and by at most 0.05 eV but for two reaction energies (0.13 and 0.28 eV), whose searches probably found different products. The other 2 weren't compared. RPBE has no dispersion term, so can put a state that dispersion binds, as it does a large adsorbed molecule, far too high. The methods' agreement is therefore also counted without it. A value “on a cluster” is a hybrid's on the slab, corrected to the named method on a cluster that is cut from it, and so isn't independent of that hybrid's."}], "members": [{"member": "F₂", "note": "No path was found. A search for the etchant's first reaction there has a record of its own."}, {"member": "HCl", "r²SCAN+rVV10": 2.23, "HSE06-D3(BJ)": 2.32, "rev-vdW-DF2": 1.9, "RPBE": 2.77}, {"member": "HI", "r²SCAN+rVV10": 2.39, "HSE06-D3(BJ)": 2.32, "rev-vdW-DF2": 1.95, "RPBE": 2.93, "ωB97M-V on a cluster": 2.67}], "agreement": {"margin": 0.03, "all methods but RPBE and ωB97M-V on a cluster": {"on_each_member's_sign": {"agree": 2, "disagree": 0}, "on_each_pair's_order": {"agree": 0, "disagree": 0, "too_close_to_tell": 1}}, "all methods": {"on_each_member's_sign": {"agree": 2, "disagree": 0}, "on_each_pair's_order": {"agree": 0, "disagree": 0, "too_close_to_tell": 1}}, "HSE06-D3(BJ) against r²SCAN+rVV10": {"on_each_member's_sign": {"agree": 2, "disagree": 0}, "on_each_pair's_order": {"agree": 0, "disagree": 0, "too_close_to_tell": 1}, "mean_difference": 0.01, "mean_absolute_difference_as_percent_of_the_mean_size": 3.5, "mean_absolute_difference_in_changes_between_members_as_percent_of_their_mean_size": 100.0}, "rev-vdW-DF2 against r²SCAN+rVV10": {"on_each_member's_sign": {"agree": 2, "disagree": 0}, "on_each_pair's_order": {"agree": 1, "disagree": 0}, "mean_difference": -0.385, "mean_absolute_difference_as_percent_of_the_mean_size": 16.7, "mean_absolute_difference_in_changes_between_members_as_percent_of_their_mean_size": 68.8}, "RPBE against r²SCAN+rVV10": {"on_each_member's_sign": {"agree": 2, "disagree": 0}, "on_each_pair's_order": {"agree": 1, "disagree": 0}, "mean_difference": 0.54, "mean_absolute_difference_as_percent_of_the_mean_size": 23.4, "mean_absolute_difference_in_changes_between_members_as_percent_of_their_mean_size": 0.0}}}, {"quantity": "the largest rise on the whole way from the reactants to the products, any desorption included, in eV", "methods_and_checks": [{"for": ["F₂", "HCl"], "about": "Plane-wave PAW DFT on slabs in VASP 6.6.1, with no zero-point terms. A learned potential proposed the structures, r²SCAN+rVV10 converged them, and any other method is a single point on those. Where 17 saddles from the same search were set against experiments, mostly for small molecules on silicon and metals, r²SCAN+rVV10's energy from the gas was off by 0.38 eV on average (70% of their mean size), and too low in 16. Against seven measured activation energies of eliminations from silanes, halodisilanes and germanes in the gas, r²SCAN+rVV10 with zero-point terms was off by 0.18 eV on average (8%), and missed our mark on the changes between like reactions (0.28 eV off, or about 100% of their mean size). On those molecules ωB97M-V (7%) and CCSD(T) (5%) met our marks. The highest step of one atom's removal didn't predict the measured activation energies of eight whole etches of Si and SiO₂, and missed our mark. Three of those, all by halogens or their atoms, had a stage for which no path to a stable product was found, and the other five were off by 0.8 eV on average (about 80%). These checks, and any counts of repeated searches, are from calculations in our DFT code, another code. The quickest 26 of 28 steps that were searched afresh in both codes had the same sort of outcome, though in one a search found only a part of the path. Their r²SCAN+rVV10 barriers and other energies differed by a mean 0.018 eV (under 2%), and by at most 0.05 eV but for two reaction energies (0.13 and 0.28 eV), whose searches probably found different products. The other 2 weren't compared. RPBE has no dispersion term, so can put a state that dispersion binds, as it does a large adsorbed molecule, far too high. The methods' agreement is therefore also counted without it."}, {"for": ["HI"], "about": "Plane-wave PAW DFT on slabs in VASP 6.6.1, with no zero-point terms. A learned potential proposed the structures, r²SCAN+rVV10 converged them, and any other method is a single point on those. Where 17 saddles from the same search were set against experiments, mostly for small molecules on silicon and metals, r²SCAN+rVV10's energy from the gas was off by 0.38 eV on average (70% of their mean size), and too low in 16. Against seven measured activation energies of eliminations from silanes, halodisilanes and germanes in the gas, r²SCAN+rVV10 with zero-point terms was off by 0.18 eV on average (8%), and missed our mark on the changes between like reactions (0.28 eV off, or about 100% of their mean size). On those molecules ωB97M-V (7%) and CCSD(T) (5%) met our marks. The highest step of one atom's removal didn't predict the measured activation energies of eight whole etches of Si and SiO₂, and missed our mark. Three of those, all by halogens or their atoms, had a stage for which no path to a stable product was found, and the other five were off by 0.8 eV on average (about 80%). These checks, and any counts of repeated searches, are from calculations in our DFT code, another code. The quickest 26 of 28 steps that were searched afresh in both codes had the same sort of outcome, though in one a search found only a part of the path. Their r²SCAN+rVV10 barriers and other energies differed by a mean 0.018 eV (under 2%), and by at most 0.05 eV but for two reaction energies (0.13 and 0.28 eV), whose searches probably found different products. The other 2 weren't compared. RPBE has no dispersion term, so can put a state that dispersion binds, as it does a large adsorbed molecule, far too high. The methods' agreement is therefore also counted without it. A value “on a cluster” is a hybrid's on the slab, corrected to the named method on a cluster that is cut from it, and so isn't independent of that hybrid's."}], "members": [{"member": "F₂", "note": "No path was found. A search for the etchant's first reaction there has a record of its own."}, {"member": "HCl", "r²SCAN+rVV10": 2.23, "HSE06-D3(BJ)": 2.32, "rev-vdW-DF2": 1.9, "RPBE": 2.77}, {"member": "HI", "r²SCAN+rVV10": 2.39, "HSE06-D3(BJ)": 2.32, "rev-vdW-DF2": 1.95, "RPBE": 2.97, "ωB97M-V on a cluster": 2.67}], "agreement": {"margin": 0.03, "all methods but RPBE and ωB97M-V on a cluster": {"on_each_member's_sign": {"agree": 2, "disagree": 0}, "on_each_pair's_order": {"agree": 0, "disagree": 0, "too_close_to_tell": 1}}, "all methods": {"on_each_member's_sign": {"agree": 2, "disagree": 0}, "on_each_pair's_order": {"agree": 0, "disagree": 0, "too_close_to_tell": 1}}, "HSE06-D3(BJ) against r²SCAN+rVV10": {"on_each_member's_sign": {"agree": 2, "disagree": 0}, "on_each_pair's_order": {"agree": 0, "disagree": 0, "too_close_to_tell": 1}, "mean_difference": 0.01, "mean_absolute_difference_as_percent_of_the_mean_size": 3.5, "mean_absolute_difference_in_changes_between_members_as_percent_of_their_mean_size": 100.0}, "rev-vdW-DF2 against r²SCAN+rVV10": {"on_each_member's_sign": {"agree": 2, "disagree": 0}, "on_each_pair's_order": {"agree": 1, "disagree": 0}, "mean_difference": -0.385, "mean_absolute_difference_as_percent_of_the_mean_size": 16.7, "mean_absolute_difference_in_changes_between_members_as_percent_of_their_mean_size": 68.8}, "RPBE against r²SCAN+rVV10": {"on_each_member's_sign": {"agree": 2, "disagree": 0}, "on_each_pair's_order": {"agree": 1, "disagree": 0}, "mean_difference": 0.56, "mean_absolute_difference_as_percent_of_the_mean_size": 24.2, "mean_absolute_difference_in_changes_between_members_as_percent_of_their_mean_size": 25.0}}}, {"quantity": "the saddle's energy from the gas, in eV", "methods_and_checks": [{"for": ["F₂", "HCl"], "about": "Plane-wave PAW DFT on slabs in VASP 6.6.1, with no zero-point terms. A learned potential proposed the structures, r²SCAN+rVV10 converged them, and any other method is a single point on those. Where 17 saddles from the same search were set against experiments, mostly for small molecules on silicon and metals, r²SCAN+rVV10's energy from the gas was off by 0.38 eV on average (70% of their mean size), and too low in 16. Against seven measured activation energies of eliminations from silanes, halodisilanes and germanes in the gas, r²SCAN+rVV10 with zero-point terms was off by 0.18 eV on average (8%), and missed our mark on the changes between like reactions (0.28 eV off, or about 100% of their mean size). On those molecules ωB97M-V (7%) and CCSD(T) (5%) met our marks. The highest step of one atom's removal didn't predict the measured activation energies of eight whole etches of Si and SiO₂, and missed our mark. Three of those, all by halogens or their atoms, had a stage for which no path to a stable product was found, and the other five were off by 0.8 eV on average (about 80%). These checks, and any counts of repeated searches, are from calculations in our DFT code, another code. The quickest 26 of 28 steps that were searched afresh in both codes had the same sort of outcome, though in one a search found only a part of the path. Their r²SCAN+rVV10 barriers and other energies differed by a mean 0.018 eV (under 2%), and by at most 0.05 eV but for two reaction energies (0.13 and 0.28 eV), whose searches probably found different products. The other 2 weren't compared. RPBE has no dispersion term, so can put a state that dispersion binds, as it does a large adsorbed molecule, far too high. The methods' agreement is therefore also counted without it."}, {"for": ["HI"], "about": "Plane-wave PAW DFT on slabs in VASP 6.6.1, with no zero-point terms. A learned potential proposed the structures, r²SCAN+rVV10 converged them, and any other method is a single point on those. Where 17 saddles from the same search were set against experiments, mostly for small molecules on silicon and metals, r²SCAN+rVV10's energy from the gas was off by 0.38 eV on average (70% of their mean size), and too low in 16. Against seven measured activation energies of eliminations from silanes, halodisilanes and germanes in the gas, r²SCAN+rVV10 with zero-point terms was off by 0.18 eV on average (8%), and missed our mark on the changes between like reactions (0.28 eV off, or about 100% of their mean size). On those molecules ωB97M-V (7%) and CCSD(T) (5%) met our marks. The highest step of one atom's removal didn't predict the measured activation energies of eight whole etches of Si and SiO₂, and missed our mark. Three of those, all by halogens or their atoms, had a stage for which no path to a stable product was found, and the other five were off by 0.8 eV on average (about 80%). These checks, and any counts of repeated searches, are from calculations in our DFT code, another code. The quickest 26 of 28 steps that were searched afresh in both codes had the same sort of outcome, though in one a search found only a part of the path. Their r²SCAN+rVV10 barriers and other energies differed by a mean 0.018 eV (under 2%), and by at most 0.05 eV but for two reaction energies (0.13 and 0.28 eV), whose searches probably found different products. The other 2 weren't compared. RPBE has no dispersion term, so can put a state that dispersion binds, as it does a large adsorbed molecule, far too high. The methods' agreement is therefore also counted without it. A value “on a cluster” is a hybrid's on the slab, corrected to the named method on a cluster that is cut from it, and so isn't independent of that hybrid's."}], "members": [{"member": "F₂", "note": "No path was found. A search for the etchant's first reaction there has a record of its own."}, {"member": "HCl", "r²SCAN+rVV10": 2.03, "HSE06-D3(BJ)": 2.08, "rev-vdW-DF2": 1.72, "RPBE": 2.78}, {"member": "HI", "r²SCAN+rVV10": 2.17, "HSE06-D3(BJ)": 2.03, "rev-vdW-DF2": 1.72, "RPBE": 2.97, "ωB97M-V on a cluster": 2.42}], "agreement": {"margin": 0.03, "all methods but RPBE and ωB97M-V on a cluster": {"on_each_member's_sign": {"agree": 2, "disagree": 0}, "on_each_pair's_order": {"agree": 0, "disagree": 1}}, "all methods": {"on_each_member's_sign": {"agree": 2, "disagree": 0}, "on_each_pair's_order": {"agree": 0, "disagree": 1}}, "HSE06-D3(BJ) against r²SCAN+rVV10": {"on_each_member's_sign": {"agree": 2, "disagree": 0}, "on_each_pair's_order": {"agree": 0, "disagree": 1}, "mean_difference": -0.045, "mean_absolute_difference_as_percent_of_the_mean_size": 4.5, "mean_absolute_difference_in_changes_between_members_as_percent_of_their_mean_size": 135.7}, "rev-vdW-DF2 against r²SCAN+rVV10": {"on_each_member's_sign": {"agree": 2, "disagree": 0}, "on_each_pair's_order": {"agree": 0, "disagree": 0, "too_close_to_tell": 1}, "mean_difference": -0.38, "mean_absolute_difference_as_percent_of_the_mean_size": 18.1, "mean_absolute_difference_in_changes_between_members_as_percent_of_their_mean_size": 100.0}, "RPBE against r²SCAN+rVV10": {"on_each_member's_sign": {"agree": 2, "disagree": 0}, "on_each_pair's_order": {"agree": 1, "disagree": 0}, "mean_difference": 0.775, "mean_absolute_difference_as_percent_of_the_mean_size": 36.9, "mean_absolute_difference_in_changes_between_members_as_percent_of_their_mean_size": 35.7}}}, {"quantity": "the reaction energy, in eV", "methods_and_checks": [{"for": ["F₂", "HCl"], "about": "Plane-wave PAW DFT on slabs in VASP 6.6.1, with no zero-point terms. A learned potential proposed the structures, r²SCAN+rVV10 converged them, and any other method is a single point on those. Where 17 saddles from the same search were set against experiments, mostly for small molecules on silicon and metals, r²SCAN+rVV10's energy from the gas was off by 0.38 eV on average (70% of their mean size), and too low in 16. Against seven measured activation energies of eliminations from silanes, halodisilanes and germanes in the gas, r²SCAN+rVV10 with zero-point terms was off by 0.18 eV on average (8%), and missed our mark on the changes between like reactions (0.28 eV off, or about 100% of their mean size). On those molecules ωB97M-V (7%) and CCSD(T) (5%) met our marks. The highest step of one atom's removal didn't predict the measured activation energies of eight whole etches of Si and SiO₂, and missed our mark. Three of those, all by halogens or their atoms, had a stage for which no path to a stable product was found, and the other five were off by 0.8 eV on average (about 80%). These checks, and any counts of repeated searches, are from calculations in our DFT code, another code. The quickest 26 of 28 steps that were searched afresh in both codes had the same sort of outcome, though in one a search found only a part of the path. Their r²SCAN+rVV10 barriers and other energies differed by a mean 0.018 eV (under 2%), and by at most 0.05 eV but for two reaction energies (0.13 and 0.28 eV), whose searches probably found different products. The other 2 weren't compared. RPBE has no dispersion term, so can put a state that dispersion binds, as it does a large adsorbed molecule, far too high. The methods' agreement is therefore also counted without it."}, {"for": ["HI"], "about": "Plane-wave PAW DFT on slabs in VASP 6.6.1, with no zero-point terms. A learned potential proposed the structures, r²SCAN+rVV10 converged them, and any other method is a single point on those. Where 17 saddles from the same search were set against experiments, mostly for small molecules on silicon and metals, r²SCAN+rVV10's energy from the gas was off by 0.38 eV on average (70% of their mean size), and too low in 16. Against seven measured activation energies of eliminations from silanes, halodisilanes and germanes in the gas, r²SCAN+rVV10 with zero-point terms was off by 0.18 eV on average (8%), and missed our mark on the changes between like reactions (0.28 eV off, or about 100% of their mean size). On those molecules ωB97M-V (7%) and CCSD(T) (5%) met our marks. The highest step of one atom's removal didn't predict the measured activation energies of eight whole etches of Si and SiO₂, and missed our mark. Three of those, all by halogens or their atoms, had a stage for which no path to a stable product was found, and the other five were off by 0.8 eV on average (about 80%). These checks, and any counts of repeated searches, are from calculations in our DFT code, another code. The quickest 26 of 28 steps that were searched afresh in both codes had the same sort of outcome, though in one a search found only a part of the path. Their r²SCAN+rVV10 barriers and other energies differed by a mean 0.018 eV (under 2%), and by at most 0.05 eV but for two reaction energies (0.13 and 0.28 eV), whose searches probably found different products. The other 2 weren't compared. RPBE has no dispersion term, so can put a state that dispersion binds, as it does a large adsorbed molecule, far too high. The methods' agreement is therefore also counted without it. A value “on a cluster” is a hybrid's on the slab, corrected to the named method on a cluster that is cut from it, and so isn't independent of that hybrid's."}], "members": [{"member": "F₂", "note": "Its own record lists a doubt. A search for the etchant's first reaction there has a record of its own. It's to the lowest product found. The first search's product gives -5.22 eV in r²SCAN+rVV10. In the lowest product one of the etchant's atoms bridges two others. ", "r²SCAN+rVV10": -6.14, "HSE06-D3(BJ)": -5.85, "rev-vdW-DF2": -5.81, "RPBE": -4.98}, {"member": "HCl", "note": "It's to the lowest product found. The path's own is +1.04 eV in r²SCAN+rVV10. ", "r²SCAN+rVV10": 0.6, "HSE06-D3(BJ)": 0.52, "rev-vdW-DF2": 0.53, "RPBE": 1.55}, {"member": "HI", "note": "It's to the lowest product found. The path's own is +1.14 eV in r²SCAN+rVV10. ", "r²SCAN+rVV10": 0.9, "HSE06-D3(BJ)": 0.55, "rev-vdW-DF2": 0.65, "RPBE": 2.01}], "agreement": {"margin": 0.03, "all methods but RPBE": {"on_each_member's_sign": {"agree": 3, "disagree": 0}, "on_each_pair's_order": {"agree": 2, "disagree": 0, "too_close_to_tell": 1}}, "all methods": {"on_each_member's_sign": {"agree": 3, "disagree": 0}, "on_each_pair's_order": {"agree": 2, "disagree": 0, "too_close_to_tell": 1}}, "HSE06-D3(BJ) against r²SCAN+rVV10": {"on_each_member's_sign": {"agree": 3, "disagree": 0}, "on_each_pair's_order": {"agree": 2, "disagree": 0, "too_close_to_tell": 1}, "mean_difference": -0.0467, "mean_absolute_difference_as_percent_of_the_mean_size": 9.4, "mean_absolute_difference_in_changes_between_members_as_percent_of_their_mean_size": 9.1}, "rev-vdW-DF2 against r²SCAN+rVV10": {"on_each_member's_sign": {"agree": 3, "disagree": 0}, "on_each_pair's_order": {"agree": 3, "disagree": 0}, "mean_difference": 0.00333, "mean_absolute_difference_as_percent_of_the_mean_size": 8.5, "mean_absolute_difference_in_changes_between_members_as_percent_of_their_mean_size": 8.2}, "RPBE against r²SCAN+rVV10": {"on_each_member's_sign": {"agree": 3, "disagree": 0}, "on_each_pair's_order": {"agree": 3, "disagree": 0}, "mean_difference": 1.07, "mean_absolute_difference_as_percent_of_the_mean_size": 42.1, "mean_absolute_difference_in_changes_between_members_as_percent_of_their_mean_size": 3.0}}}, {"quantity": "the adsorption energy, in eV", "methods_and_checks": [{"for": ["HCl"], "about": "Plane-wave PAW DFT on slabs in VASP 6.6.1, with no zero-point terms. A learned potential proposed the structures, r²SCAN+rVV10 converged them, and any other method is a single point on those. Where 17 saddles from the same search were set against experiments, mostly for small molecules on silicon and metals, r²SCAN+rVV10's energy from the gas was off by 0.38 eV on average (70% of their mean size), and too low in 16. Against seven measured activation energies of eliminations from silanes, halodisilanes and germanes in the gas, r²SCAN+rVV10 with zero-point terms was off by 0.18 eV on average (8%), and missed our mark on the changes between like reactions (0.28 eV off, or about 100% of their mean size). On those molecules ωB97M-V (7%) and CCSD(T) (5%) met our marks. The highest step of one atom's removal didn't predict the measured activation energies of eight whole etches of Si and SiO₂, and missed our mark. Three of those, all by halogens or their atoms, had a stage for which no path to a stable product was found, and the other five were off by 0.8 eV on average (about 80%). These checks, and any counts of repeated searches, are from calculations in our DFT code, another code. The quickest 26 of 28 steps that were searched afresh in both codes had the same sort of outcome, though in one a search found only a part of the path. Their r²SCAN+rVV10 barriers and other energies differed by a mean 0.018 eV (under 2%), and by at most 0.05 eV but for two reaction energies (0.13 and 0.28 eV), whose searches probably found different products. The other 2 weren't compared. RPBE has no dispersion term, so can put a state that dispersion binds, as it does a large adsorbed molecule, far too high. The methods' agreement is therefore also counted without it."}, {"for": ["HI"], "about": "Plane-wave PAW DFT on slabs in VASP 6.6.1, with no zero-point terms. A learned potential proposed the structures, r²SCAN+rVV10 converged them, and any other method is a single point on those. Where 17 saddles from the same search were set against experiments, mostly for small molecules on silicon and metals, r²SCAN+rVV10's energy from the gas was off by 0.38 eV on average (70% of their mean size), and too low in 16. Against seven measured activation energies of eliminations from silanes, halodisilanes and germanes in the gas, r²SCAN+rVV10 with zero-point terms was off by 0.18 eV on average (8%), and missed our mark on the changes between like reactions (0.28 eV off, or about 100% of their mean size). On those molecules ωB97M-V (7%) and CCSD(T) (5%) met our marks. The highest step of one atom's removal didn't predict the measured activation energies of eight whole etches of Si and SiO₂, and missed our mark. Three of those, all by halogens or their atoms, had a stage for which no path to a stable product was found, and the other five were off by 0.8 eV on average (about 80%). These checks, and any counts of repeated searches, are from calculations in our DFT code, another code. The quickest 26 of 28 steps that were searched afresh in both codes had the same sort of outcome, though in one a search found only a part of the path. Their r²SCAN+rVV10 barriers and other energies differed by a mean 0.018 eV (under 2%), and by at most 0.05 eV but for two reaction energies (0.13 and 0.28 eV), whose searches probably found different products. The other 2 weren't compared. RPBE has no dispersion term, so can put a state that dispersion binds, as it does a large adsorbed molecule, far too high. The methods' agreement is therefore also counted without it. A value “on a cluster” is a hybrid's on the slab, corrected to the named method on a cluster that is cut from it, and so isn't independent of that hybrid's."}], "members": [{"member": "HCl", "r²SCAN+rVV10": -0.21, "HSE06-D3(BJ)": -0.24, "rev-vdW-DF2": -0.18, "RPBE": 0.01}, {"member": "HI", "r²SCAN+rVV10": -0.22, "HSE06-D3(BJ)": -0.29, "rev-vdW-DF2": -0.23, "RPBE": 0.04, "ωB97M-V on a cluster": -0.24}], "agreement": {"margin": 0.03, "all methods but RPBE and ωB97M-V on a cluster": {"on_each_member's_sign": {"agree": 2, "disagree": 0}, "on_each_pair's_order": {"agree": 0, "disagree": 0, "too_close_to_tell": 1}}, "all methods": {"on_each_member's_sign": {"agree": 0, "disagree": 1, "too_close_to_tell": 1}, "on_each_pair's_order": {"agree": 0, "disagree": 0, "too_close_to_tell": 1}}, "HSE06-D3(BJ) against r²SCAN+rVV10": {"on_each_member's_sign": {"agree": 2, "disagree": 0}, "on_each_pair's_order": {"agree": 0, "disagree": 0, "too_close_to_tell": 1}, "mean_difference": -0.05, "mean_absolute_difference_as_percent_of_the_mean_size": 23.3, "mean_absolute_difference_in_changes_between_members_as_percent_of_their_mean_size": null}, "rev-vdW-DF2 against r²SCAN+rVV10": {"on_each_member's_sign": {"agree": 2, "disagree": 0}, "on_each_pair's_order": {"agree": 0, "disagree": 0, "too_close_to_tell": 1}, "mean_difference": 0.01, "mean_absolute_difference_as_percent_of_the_mean_size": 9.3, "mean_absolute_difference_in_changes_between_members_as_percent_of_their_mean_size": null}, "RPBE against r²SCAN+rVV10": {"on_each_member's_sign": {"agree": 0, "disagree": 1, "too_close_to_tell": 1}, "on_each_pair's_order": {"agree": 0, "disagree": 0, "too_close_to_tell": 1}, "mean_difference": 0.24, "mean_absolute_difference_as_percent_of_the_mean_size": 111.6, "mean_absolute_difference_in_changes_between_members_as_percent_of_their_mean_size": null}}}]}